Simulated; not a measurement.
{"formula": "Mn2VO4", "space_group": "P1", "property": "refractive index and optical absorption", "method": {"name": "r²SCAN+U by independent particles, moved to HSE06's gap, without excitons, local fields, phonons or spin–orbit coupling", "program": "dft", "known_error": "We have no test on magnets, and in our tests on 54 other crystals with direct gaps over 1.2 eV, it missed the refractive index measured below the gap by 3% on average."}, "notes": ["HSE06 can hold up moments and open a false gap in a compound that is really a metal, as many with one d electron or a mixed valence are.", "The onsets share the error of HSE06's gap. In our tests on 44 magnetic insulators of 3d metals, HSE06 missed the measured gap, mostly an edge of absorption, by 0.7 eV on average, and was usually too wide.", "Coordinates of k are in the reciprocal axes of the conventional cell.", "The remaining notes are on the crystal's structure and ground state.", "In our tests on oxides, the gap in r²SCAN with a U missed measured ones by 0.5 eV on average, and was about as often too wide as too narrow.", "r²SCAN+U can choose the wrong magnetic order, or give one to a crystal that really has none."], "caution": "Some of these results are doubtful; see the notes after them.", "values": {"refractive_index_at_long_wavelengths": 2.55, "electronic_permittivity": 6.53, "refractive_index_at_589_nm": 2.06, "refractive_index_at_589_nm_by_polarisation": {"at 44° from a": 1.95, "at 26° from c": 2.1, "at 46° from a": 2.16}, "birefringence_at_long_wavelengths": 0.234, "birefringence_at_589_nm": 0.207, "abbe_number": null, "onset_of_direct_absorption_at_1_per_μm_eV": 1.27, "onset_above_band_gap_eV": 0.05, "onset_of_direct_absorption_at_10_per_μm_eV": 1.65, "direct_absorption_at_589_nm_per_μm": 25, "efficiency_of_an_ideal_solar_cell_0.5_μm_thick_by_direct_absorption_percent": 31.8}, "structure": {"cell": {"a": 6.101, "b": 6.11, "c": 17.065, "alpha": 89.96, "beta": 90.37, "gamma": 90.8}, "sites": [["Mn", "1a", 0, 0, 0], ["Mn", "1a", 0.0078, 0.2458, 0.1889], ["Mn", "1a", 0.2443, 0.7531, 0.624], ["Mn", "1a", 0.2481, 0.2502, 0.3734], ["Mn", "1a", 0.2459, 0.2543, 0.874], ["Mn", "1a", 0.4909, 0.258, 0.0651], ["Mn", "1a", 0.5016, 0.7436, 0.4334], ["Mn", "1a", 0.5014, 0.4964, 0.25], ["Mn", "1a", 0.5049, 0.7418, 0.9382], ["Mn", "1a", 0.4991, 0.5028, 0.749], ["Mn", "1a", 0.7455, 0.7545, 0.622], ["Mn", "1a", 0.7448, 0.7488, 0.1253], ["Mn", "1a", 0.9865, 0.7534, 0.3161], ["Mn", "1a", 0.9975, 0.0039, 0.5011], ["Mn", "1a", 0.9945, 0.7616, 0.8116], ["Mn", "1a", 0.9979, 0.2409, 0.6858], ["V", "1a", 0.2398, 0.7536, 0.1281], ["V", "1a", 0.4991, 0.9986, 0.2496], ["V", "1a", 0.4901, 0.258, 0.5631], ["V", "1a", 0.5017, 0.005, 0.7532], ["V", "1a", 0.7404, 0.2436, 0.3763], ["V", "1a", 0.75, 0.2558, 0.8765], ["V", "1a", 0.9952, 0.5147, 0.5003], ["V", "1a", 1.0008, 0.5013, 1.0015], ["O", "1a", 0.0163, 0.5154, 0.1168], ["O", "1a", 0.0225, 0.9627, 0.122], ["O", "1a", 0.2095, 0.2769, 0.9969], ["O", "1a", 0.2196, 0.7303, 0.4968], ["O", "1a", 0.237, 0.7307, 0.0095], ["O", "1a", 0.2293, 0.2556, 0.5031], ["O", "1a", 0.2486, 0.7652, 0.2423], ["O", "1a", 0.2745, 0.7678, 0.7473], ["O", "1a", 0.2944, 0.2488, 0.2514], ["O", "1a", 0.2869, 0.2199, 0.7502], ["O", "1a", 0.472, 0.5317, 0.1349], ["O", "1a", 0.4796, 0.9787, 0.1322], ["O", "1a", 0.4916, 0.5048, 0.6201], ["O", "1a", 0.4999, 0.013, 0.6233], ["O", "1a", 0.5092, 0.0195, 0.3668], ["O", "1a", 0.5175, 0.0148, 0.8667], ["O", "1a", 0.5232, 0.4602, 0.8722], ["O", "1a", 0.5192, 0.4724, 0.3645], ["O", "1a", 0.7038, 0.7499, 0.2499], ["O", "1a", 0.7122, 0.7841, 0.7422], ["O", "1a", 0.7427, 0.2337, 0.2572], ["O", "1a", 0.7359, 0.2666, 0.4995], ["O", "1a", 0.7341, 0.2382, 0.7594], ["O", "1a", 0.7627, 0.2698, 0.993], ["O", "1a", 0.7859, 0.7482, 0.4987], ["O", "1a", 0.7896, 0.7239, 0.0027], ["O", "1a", 0.9781, 0.0296, 0.3884], ["O", "1a", 0.9711, 0.0423, 0.878], ["O", "1a", 0.9834, 0.4775, 0.3902], ["O", "1a", 0.9798, 0.4882, 0.8826], ["O", "1a", 0.9888, 0.5025, 0.6091], ["O", "1a", 0.9987, 0.9828, 0.6125]], "relaxed_in": "r²SCAN+U (U = 1.7 eV on Mn and 1 eV on V)", "starting_structure": "a calculated one from the Materials Project"}, "ground_state": {"method": "r²SCAN+U", "program": "dft", "energy_above_hull_meV_per_atom": 29, "magnetic_order": "ferrimagnetic"}, "notes_on_the_results": {"notes": ["Every transition is moved up by 0.93 eV, which makes the least direct gap 1.22 eV, as in HSE06. That is also its band gap.", "The transition across r²SCAN+U's least direct gap, at the zone-boundary point k = (0.5, −0.5, 0), is forbidden or nearly so: its Kane energy 2|p|²/m is under 0.01 eV. No transition at that point up to 3.0 eV higher has a mean Kane energy of 1 eV.", "The polarisations' onsets lie close together: their spread, from where one reaches 1 per μm to where all do, is 0.05 eV.", "Up to 8 eV, the mean ε₂, smoothed by 0.1 eV, has peaks of 6.6 at 1.9 eV and 2.6 at 4.2 eV.", "Light of 589 nm lies above the direct gap, so the index there is the real part of a complex one, which we haven't tested and which can change fast with the wavelength. The mean index doesn't rise from 656 nm to 486, where it is 2.66 and 1.84, so it has no Abbe number.", "Sunlight (AM1.5G) offers 38.8 mA/cm² above the band gap of 1.22 eV, of which a film 500 nm thick on a mirror, with no reflection at its front, absorbs 37.2. With only the radiative loss of a perfect absorber with that gap, a film's efficiency would be 31.8%. That is as uncertain as the absorption near the edge.", "The shift exceeds the gap that it corrects, so the strength of the absorption near the edge is uncertain. Where that absorption is strong, the index is uncertain too, even at long wavelengths. In a magnet one shift for all transitions is crude, and those within an ion's own shell, which colour many such crystals, are missing.", "The remaining notes are on the crystal's structure and ground state.", "Another structure of this formula, one built by analogy in space group C2/c, lies 20 meV per atom below the crystal."]}, "run_times": {"this_property": ["HSE06 single point with band energies (56 atoms, 12 k-points, bands at 7 k-points, spin-polarised): 6.1 min on 32 vCPUs (Intel Xeon).", "r²SCAN+U single point with independent-particle optics (56 atoms, 128 k-points, 548 bands, k·p interpolation between the k-points, spin-polarised): 10 min on 32 vCPUs (AMD EPYC).", "r²SCAN+U single point with independent-particle optics (56 atoms, 128 k-points, 1 k-point for the optics, 183 empty bands, spin-polarised): 37 min on 32 vCPUs (Intel Xeon).", "Together these used 29 vCPU-hours."]}}